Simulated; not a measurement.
{"material": "amorphous Ge₀.₆Zr₀.₄O₂ on monolayer WS₂", "family": "amorphous insulators on monolayer channels", "design": {"channel": "WS2", "host": "Ge", "guest": "Zr", "share": 0.4, "nitrogen": 0}, "what": "one periodic stack of amorphous Ge₀.₆Zr₀.₄O₂ and monolayer WS₂, with two interfaces", "formula": "W12Zr16Ge24H8O84S24", "method": "A stack is periodic, with one perfect trigonal prismatic sheet of 12 formula units between the two faces of a film of the insulator. The film was melted and quenched alone by the learned potential PET-MAD, with every mass set to 25 u, and four hydrogens on each face, which extra anions balance (two H₂O in an oxide). Restraints kept it within 21 Å, the anions apart, and each hydrogen on an anion near its face. That potential, with D3's dispersion, laid the sheet on the film and set the stack's height. Then r²SCAN+rVV10 relaxed its atoms for up to about eight steps at Γ, and r²SCAN at one other k-point lined up the sheet and the film's middle by the potentials at their atoms. The insulator's edges are medians over 6 cells of the glass alone, which PET-MAD quenched and r²SCAN relaxed. They are from PBE0 with 1/ε∞ of exact exchange, in one snapshot of PET-MAD's zero-point and 300 K vibrations. The sheet is cut from the 2H crystal, as r²SCAN+rVV10 relaxes that. Its edges are the free sheet's in HSE06, each moved as spin–orbit coupling moves r²SCAN's. The code is our DFT code, but for the crystal, the spin–orbit shifts and the glass's ε∞, which are VASP's.", "check_against_measurements": {"summary": "This method failed its check, against 20 barriers for holes by photoemission on MoS₂ and WS₂ of one or more layers. A change of insulator was 1.31 eV off (root mean square), where 0.5 was allowed and predicting no change gives 1.28. The values were 1.0 eV off, and the worst, one each of TiO₂ and ZnO, 2.5 eV. Three changes of channel on silica were 0.95 eV off, against 0.57. Six conduction edges by internal photoemission were from 0.4 eV too low to 1.4 eV too high. These figures are from before hydrogen was tethered to the anions in the melt. The channel's gap, which the barrier for electrons subtracts, is unchecked, as are the density, the permittivity and the bonds.", "properties": {}}, "caveats": ["The barriers rest on the dipoles of the film's faces, which the potential and the assumed amount of hydrogen set, and the standard errors leave that out. The potential feels no long-range field, and nothing keeps a film unpolarised. So a stack's barriers are for the film's middle, between faces whose own can differ by 2 eV. An insulator that is grown on a sheet may meet it quite differently, and its screening of the sheet's gap isn't included.", "A stack has a gap if r²SCAN gives it over 0.3 eV at its one k-point. The others are averaged in, and the mean is unsound if they are the majority.", "By our own rule, a cell is partly crystallised if its cations' strongest Bragg peak is over half a perfect crystal's. Glassy ones have 0.15 to 0.4 of it, and some lie between.", "The hybrid's gaps of these glasses can miss those of real films by about 2 eV either way. Silica's is 9.9 eV against a measured 8.9 (Afanas'ev and Stesmans, 2000).", "The quick quench leaves defects in some films, such as molecules of water, or silicon with under four anions."], "this_stack": {"electron_barrier_ev": 1.215, "hole_barrier_ev": 3.032, "r2scan_gap_at_one_k_point_ev": 2.446}, "mean_of_all_stacks": {"electron_barrier_ev": 1.035, "hole_barrier_ev": 3.21, "percent_with_a_gap": 93.75}, "partly_crystallised": false, "strongest_bragg_peak_of_the_cations": 0.269, "closest_pair_across_without_hydrogen": {"atoms": "S–O", "angstrom": 2.94}, "hydrogens_on_no_anion": 0, "oxygens_with_two_or_more_hydrogens": 1, "quench_ps": 15.0, "structure_from_learned_potential": {"lattice_angstrom": [[10.97, 0.0, 0.0], [-5.485, 9.5, 0.0], [0.0, 0.0, 26.585]], "sites_fractional": [["W", 0.1961, 0.6783, 0.0591], ["S", 0.8624, 0.3457, 0.0002], ["S", 0.8611, 0.3444, 0.1177], ["W", 0.3619, 0.0114, 0.0585], ["S", 0.0292, 0.6789, 0.0012], ["S", 0.0292, 0.679, 0.1175], ["W", 0.1954, 0.1789, 0.0588], ["S", 0.8624, 0.8446, 0.9998], ["S", 0.8623, 0.8449, 0.1168], ["W", 0.3618, 0.5117, 0.0587], ["S", 0.0289, 0.1788, 0.9999], ["S", 0.0274, 0.1773, 0.1175], ["W", 0.5288, 0.8448, 0.0583], ["S", 0.1949, 0.5118, 0.0001], ["S", 0.1956, 0.512, 0.1179], ["W", 0.5284, 0.345, 0.0588], ["S", 0.1952, 0.012, 0.0], ["S", 0.1957, 0.012, 0.1175], ["W", 0.6953, 0.6783, 0.0585], ["S", 0.3623, 0.3454, 1.0], ["S", 0.3625, 0.3457, 0.1176], ["W", 0.8626, 0.0114, 0.0582], ["S", 0.5287, 0.678, 0.9997], ["S", 0.5291, 0.6795, 0.1171], ["W", 0.6958, 0.1786, 0.0584], ["S", 0.3616, 0.8447, 0.9999], ["S", 0.3636, 0.8462, 0.1174], ["W", 0.862, 0.5112, 0.0592], ["S", 0.5289, 0.1789, 0.9999], ["S", 0.5286, 0.1777, 0.117], ["W", 0.0289, 0.8456, 0.0588], ["S", 0.6961, 0.5114, 0.0002], ["S", 0.6947, 0.5122, 0.1174], ["W", 0.0286, 0.3452, 0.059], ["S", 0.6959, 0.0119, 0.9994], ["S", 0.6964, 0.0118, 0.116], ["Zr", 0.9329, 0.6834, 0.3564], ["Zr", 0.9529, 0.921, 0.6482], ["Ge", 0.3041, 0.2009, 0.7702], ["Zr", 0.0496, 0.3073, 0.6244], ["O", 0.0647, 0.6192, 0.5691], ["O", 0.1749, 0.8544, 0.5009], ["O", 0.7156, 0.374, 0.6493], ["O", 0.5064, 0.7996, 0.2745], ["Ge", 0.4022, 0.9191, 0.432], ["Ge", 0.1998, 0.0227, 0.4918], ["Ge", 0.9639, 0.6974, 0.7277], ["O", 0.0512, 0.9989, 0.527], ["O", 0.0098, 0.3044, 0.7118], ["Ge", 0.3599, 0.4688, 0.5673], ["O", 0.7914, 0.5312, 0.3174], ["O", 0.6303, 0.3913, 0.4704], ["O", 0.9668, 0.3549, 0.3025], ["Zr", 0.9766, 0.5346, 0.8247], ["Zr", 0.8411, 0.3438, 0.6968], ["O", 0.415, 0.3872, 0.6125], ["O", 0.27, 0.5345, 0.2904], ["O", 0.5489, 0.9447, 0.5885], ["O", 0.1468, 0.8267, 0.73], ["Zr", 0.8991, 0.9715, 0.481], ["O", 0.1229, 0.4746, 0.481], ["O", 0.916, 0.7109, 0.793], ["O", 0.7974, 0.0173, 0.2985], ["O", 0.5341, 0.6527, 0.5669], ["O", 0.6572, 0.2358, 0.5572], ["O", 0.2564, 0.3289, 0.4214], ["Zr", 0.2972, 0.9545, 0.6688], ["O", 0.146, 0.955, 0.6352], ["O", 0.7589, 0.4268, 0.8225], ["O", 0.0552, 0.4117, 0.8115], ["O", 0.7105, 0.5252, 0.5814], ["Zr", 0.4754, 0.6116, 0.2966], ["O", 0.7993, 0.2273, 0.3954], ["Zr", 0.6961, 0.5099, 0.2528], ["O", 0.2548, 0.1564, 0.3408], ["O", 0.5438, 0.2464, 0.3722], ["O", 0.6571, 0.3301, 0.2187], ["O", 0.6865, 0.9913, 0.7503], ["O", 0.0821, 0.5752, 0.2387], ["O", 0.3482, 0.1627, 0.5229], ["Ge", 0.6617, 0.9357, 0.2514], ["O", 0.5977, 0.6143, 0.2369], ["O", 0.2828, 0.7363, 0.4337], ["O", 0.8045, 0.8195, 0.5999], ["O", 0.5946, 0.4402, 0.7238], ["Ge", 0.5904, 0.1699, 0.2491], ["O", 0.9709, 0.1787, 0.4708], ["O", 0.2855, 0.7828, 0.6424], ["Ge", 0.7068, 0.6736, 0.5634], ["O", 0.4562, 0.2735, 0.809], ["O", 0.4957, 0.412, 0.2989], ["O", 0.3165, 0.714, 0.5358], ["O", 0.6592, 0.2365, 0.7498], ["O", 0.7603, 0.8527, 0.8194], ["Ge", 0.6209, 0.3882, 0.7826], ["O", 0.9761, 0.4498, 0.6418], ["O", 0.5226, 0.9924, 0.4843], ["O", 0.9612, 0.8723, 0.3356], ["O", 0.1675, 0.3065, 0.559], ["O", 0.094, 0.6657, 0.3313], ["O", 0.3467, 0.1733, 0.7089], ["O", 0.7439, 0.9386, 0.5227], ["Ge", 0.4307, 0.2431, 0.3231], ["Zr", 0.2607, 0.8966, 0.7949], ["Ge", 0.0515, 0.3132, 0.5129], ["O", 0.7245, 0.6208, 0.4085], ["O", 0.1627, 0.7222, 0.8291], ["O", 0.484, 0.1236, 0.6399], ["O", 0.7879, 0.9015, 0.4097], ["Ge", 0.832, 0.9763, 0.7703], ["Zr", 0.312, 0.5295, 0.4374], ["O", 0.9025, 0.9285, 0.7227], ["Ge", 0.1167, 0.5265, 0.3112], ["O", 0.6884, 0.1787, 0.3021], ["O", 0.2553, 0.5184, 0.6115], ["O", 0.8876, 0.645, 0.2205], ["Zr", 0.5137, 0.3276, 0.6598], ["O", 0.5308, 0.727, 0.4554], ["O", 0.4906, 0.015, 0.8258], ["Ge", 0.5793, 0.058, 0.7643], ["O", 0.6744, 0.7526, 0.3364], ["Ge", 0.9615, 0.2866, 0.3631], ["O", 0.3681, 0.4776, 0.502], ["Ge", 0.2311, 0.6638, 0.594], ["O", 0.4507, 0.5867, 0.3765], ["Ge", 0.164, 0.1709, 0.3916], ["Ge", 0.6264, 0.7113, 0.4033], ["O", 0.8075, 0.6941, 0.8929], ["Zr", 0.8481, 0.4499, 0.5811], ["Ge", 0.0659, 0.2913, 0.7723], ["Ge", 0.8372, 0.9255, 0.3432], ["O", 0.7704, 0.1678, 0.6489], ["O", 0.9498, 0.131, 0.8011], ["O", 0.9995, 0.1434, 0.3649], ["Zr", 0.539, 0.8362, 0.5262], ["O", 0.7812, 0.7085, 0.501], ["O", 0.7349, 0.8747, 0.2061], ["O", 0.0084, 0.122, 0.6382], ["O", 0.414, 0.952, 0.7375], ["O", 0.8816, 0.5164, 0.5075], ["O", 0.2358, 0.3142, 0.7701], ["O", 0.1146, 0.4506, 0.3798], ["O", 0.3552, 0.0514, 0.4406], ["O", 0.943, 0.5419, 0.8983], ["O", 0.1047, 0.0287, 0.4341], ["O", 0.9422, 0.5295, 0.7413], ["O", 0.6151, 0.0458, 0.2163], ["O", 0.2062, 0.0417, 0.8031], ["Ge", 0.6349, 0.1537, 0.3638], ["Zr", 0.525, 0.1971, 0.4936], ["Zr", 0.1018, 0.6568, 0.489], ["O", 0.9369, 0.3109, 0.5608], ["O", 0.6128, 0.5599, 0.8121], ["Ge", 0.7821, 0.71, 0.8297], ["O", 0.8932, 0.7084, 0.6735], ["O", 0.4259, 0.1298, 0.274], ["O", 0.5201, 0.9751, 0.38], ["O", 0.9559, 0.6457, 0.4311], ["Ge", 0.6271, 0.1154, 0.608], ["Ge", 0.7803, 0.5648, 0.4649], ["H", 0.6875, 0.7714, 0.2125], ["H", 0.9248, 0.7434, 0.2138], ["H", 0.0091, 0.6042, 0.2335], ["H", 0.0605, 0.4989, 0.2158], ["H", 0.0186, 0.5983, 0.9212], ["H", 0.533, 0.0838, 0.8523], ["H", 0.8466, 0.6309, 0.8985], ["H", 0.5536, 0.5257, 0.8416]]}, "structure_after_r2scan": {"lattice_angstrom": [[10.97, 0.0, 0.0], [-5.485, 9.5, 0.0], [0.0, 0.0, 26.585]], "sites_fractional": [["W", 0.2319, 0.6891, 0.058], ["S", 0.8981, 0.3563, 0.9988], ["S", 0.8969, 0.355, 0.1171], ["W", 0.3972, 0.0217, 0.0573], ["S", 0.0651, 0.6895, 0.9998], ["S", 0.0648, 0.6895, 0.1169], ["W", 0.2311, 0.1892, 0.0576], ["S", 0.8977, 0.8558, 0.9987], ["S", 0.8978, 0.856, 0.1167], ["W", 0.3976, 0.5222, 0.0576], ["S", 0.0645, 0.1896, 0.9987], ["S", 0.0641, 0.1887, 0.1168], ["W", 0.5647, 0.8561, 0.0574], ["S", 0.2306, 0.5221, 0.9988], ["S", 0.2313, 0.5222, 0.117], ["W", 0.5637, 0.3553, 0.0575], ["S", 0.2305, 0.0225, 0.9985], ["S", 0.2314, 0.0227, 0.1167], ["W", 0.731, 0.6892, 0.0577], ["S", 0.3974, 0.3557, 0.9985], ["S", 0.3977, 0.3557, 0.1168], ["W", 0.8977, 0.0224, 0.0575], ["S", 0.5646, 0.6889, 0.9984], ["S", 0.5637, 0.6892, 0.1163], ["W", 0.7309, 0.189, 0.0573], ["S", 0.3974, 0.855, 0.9984], ["S", 0.3985, 0.8562, 0.1168], ["W", 0.8971, 0.5219, 0.0582], ["S", 0.5639, 0.1888, 0.9982], ["S", 0.5633, 0.1877, 0.116], ["W", 0.0642, 0.8564, 0.0578], ["S", 0.7311, 0.5223, 0.9989], ["S", 0.7294, 0.5218, 0.1167], ["W", 0.0641, 0.3557, 0.0579], ["S", 0.7314, 0.0226, 0.9981], ["S", 0.7316, 0.0233, 0.1158], ["Zr", 0.9231, 0.6757, 0.3579], ["Zr", 0.9467, 0.913, 0.6435], ["Ge", 0.2984, 0.2015, 0.7667], ["Zr", 0.031, 0.2958, 0.6244], ["O", 0.0526, 0.6183, 0.5716], ["O", 0.1553, 0.8517, 0.5032], ["O", 0.7184, 0.3735, 0.651], ["O", 0.4998, 0.7957, 0.275], ["Ge", 0.3903, 0.916, 0.4328], ["Ge", 0.1839, 0.0211, 0.4948], ["Ge", 0.9638, 0.7019, 0.7262], ["O", 0.0328, 0.9947, 0.5298], ["O", 0.0027, 0.2977, 0.7113], ["Ge", 0.3398, 0.4625, 0.5676], ["O", 0.7782, 0.522, 0.321], ["O", 0.6189, 0.3837, 0.4709], ["O", 0.9588, 0.3491, 0.3037], ["Zr", 0.9685, 0.5344, 0.8239], ["Zr", 0.8415, 0.3466, 0.6995], ["O", 0.3893, 0.3768, 0.6123], ["O", 0.2611, 0.529, 0.2911], ["O", 0.5411, 0.9429, 0.5899], ["O", 0.1447, 0.8349, 0.7293], ["Zr", 0.883, 0.9682, 0.4823], ["O", 0.1061, 0.4723, 0.4814], ["O", 0.9066, 0.7106, 0.7901], ["O", 0.7886, 0.0125, 0.3003], ["O", 0.5131, 0.6451, 0.5693], ["O", 0.6474, 0.2344, 0.5578], ["O", 0.2442, 0.3221, 0.4236], ["Zr", 0.2939, 0.9603, 0.6678], ["O", 0.1438, 0.9545, 0.6315], ["O", 0.7531, 0.4291, 0.8177], ["O", 0.0368, 0.4008, 0.8108], ["O", 0.6718, 0.5018, 0.589], ["Zr", 0.4668, 0.607, 0.2969], ["O", 0.7915, 0.2249, 0.3965], ["Zr", 0.6895, 0.5066, 0.2548], ["O", 0.2463, 0.1506, 0.3425], ["O", 0.5346, 0.2409, 0.3741], ["O", 0.6502, 0.3268, 0.2213], ["O", 0.6959, 0.0117, 0.7456], ["O", 0.0706, 0.5687, 0.2409], ["O", 0.3344, 0.1602, 0.5248], ["Ge", 0.656, 0.9316, 0.2518], ["O", 0.592, 0.6108, 0.2389], ["O", 0.2681, 0.7343, 0.4358], ["O", 0.7843, 0.8036, 0.6012], ["O", 0.5877, 0.4417, 0.7194], ["Ge", 0.583, 0.1646, 0.2502], ["O", 0.9523, 0.1739, 0.4718], ["O", 0.2777, 0.7819, 0.6444], ["Ge", 0.6807, 0.6553, 0.5666], ["O", 0.4506, 0.2729, 0.8053], ["O", 0.4874, 0.4069, 0.3006], ["O", 0.3023, 0.7138, 0.5383], ["O", 0.6527, 0.2388, 0.7477], ["O", 0.7441, 0.849, 0.8128], ["Ge", 0.613, 0.39, 0.7786], ["O", 0.9738, 0.4495, 0.6431], ["O", 0.5093, 0.9875, 0.4861], ["O", 0.951, 0.8665, 0.3394], ["O", 0.1488, 0.3003, 0.5581], ["O", 0.0848, 0.6593, 0.3336], ["O", 0.3403, 0.1745, 0.7055], ["O", 0.7295, 0.9328, 0.5249], ["Ge", 0.4228, 0.238, 0.3245], ["Zr", 0.2586, 0.8997, 0.7947], ["Ge", 0.0351, 0.3112, 0.5126], ["O", 0.7105, 0.6178, 0.4111], ["O", 0.154, 0.7207, 0.8256], ["O", 0.4843, 0.1287, 0.6398], ["O", 0.7743, 0.8971, 0.411], ["Ge", 0.8282, 0.9745, 0.7651], ["Zr", 0.2956, 0.5231, 0.4366], ["O", 0.8929, 0.9165, 0.7184], ["Ge", 0.1076, 0.5223, 0.3108], ["O", 0.6809, 0.1743, 0.3036], ["O", 0.2377, 0.512, 0.6116], ["O", 0.8869, 0.6481, 0.2281], ["Zr", 0.517, 0.3382, 0.6536], ["O", 0.5162, 0.7257, 0.4561], ["O", 0.4925, 0.015, 0.8244], ["Ge", 0.5762, 0.061, 0.7626], ["O", 0.6636, 0.7463, 0.3379], ["Ge", 0.9532, 0.2821, 0.3643], ["O", 0.3519, 0.4778, 0.5025], ["Ge", 0.2177, 0.6606, 0.5968], ["O", 0.4379, 0.582, 0.3775], ["Ge", 0.1539, 0.1655, 0.3926], ["Ge", 0.6123, 0.7069, 0.4046], ["O", 0.7944, 0.6984, 0.8893], ["Zr", 0.8411, 0.4473, 0.5841], ["Ge", 0.0614, 0.2877, 0.772], ["Ge", 0.8256, 0.9183, 0.3445], ["O", 0.7744, 0.1727, 0.6463], ["O", 0.9546, 0.1209, 0.7978], ["O", 0.9901, 0.1387, 0.3664], ["Zr", 0.5237, 0.8297, 0.5271], ["O", 0.7551, 0.6928, 0.5049], ["O", 0.7354, 0.8749, 0.2076], ["O", 0.9965, 0.1125, 0.638], ["O", 0.4105, 0.9538, 0.7367], ["O", 0.8663, 0.5229, 0.5129], ["O", 0.234, 0.319, 0.7693], ["O", 0.1065, 0.4455, 0.381], ["O", 0.3423, 0.0467, 0.4426], ["O", 0.9314, 0.5535, 0.896], ["O", 0.0922, 0.0265, 0.4369], ["O", 0.9468, 0.5356, 0.7401], ["O", 0.6097, 0.0423, 0.2173], ["O", 0.2018, 0.043, 0.8004], ["Ge", 0.6268, 0.1496, 0.365], ["Zr", 0.5106, 0.1908, 0.4949], ["Zr", 0.0886, 0.656, 0.4914], ["O", 0.921, 0.3091, 0.5606], ["O", 0.604, 0.5582, 0.8077], ["Ge", 0.7713, 0.7108, 0.826], ["O", 0.8983, 0.7045, 0.6694], ["O", 0.4185, 0.1235, 0.2762], ["O", 0.5116, 0.9713, 0.382], ["O", 0.9397, 0.6347, 0.4332], ["Ge", 0.6245, 0.1151, 0.608], ["Ge", 0.7641, 0.559, 0.4665], ["H", 0.6879, 0.7716, 0.2128], ["H", 0.9228, 0.7417, 0.215], ["H", 0.0016, 0.6048, 0.2366], ["H", 0.0423, 0.4907, 0.218], ["H", 0.0003, 0.6022, 0.9223], ["H", 0.5374, 0.0758, 0.853], ["H", 0.835, 0.6363, 0.8959], ["H", 0.5401, 0.5241, 0.8361]]}, "definitions": "The barrier for holes is the channel's valence edge less the insulator's, and that for electrons is the insulator's conduction edge less the channel's. By our own rule, the glass's valence edge passes over one filled level for every 20 anions, which in oxides usually puts it 0.2 to 0.7 eV under the highest, and with nitrogen can put it further. Its conduction edge passes over up to as many empty levels that are spread over fewer than ten atoms.", "run_times": ["r²SCAN and HSE06 on the channel in our DFT code, 2 runs (3 to 12 atoms): 22 to 28 s each on 16 vCPUs (AMD EPYC, Intel Xeon).", "melt, quench and vibrations of the glass with PET-MAD, 6 runs (105 atoms): 1,312 to 3,438 s each on 4 vCPUs (AMD EPYC, Intel Xeon).", "r²SCAN relaxation of the glass in our DFT code, 6 runs (105 atoms): 125 to 722 s each on 16 vCPUs (AMD EPYC, Intel Xeon).", "levels of the glass in our DFT code, once with HSE06 and twice with dielectric-dependent PBE0, 6 runs (105 atoms): 249 to 643 s each on 16 vCPUs (AMD EPYC, Intel Xeon).", "melt and quench of the film with PET-MAD, 16 runs (132 atoms): 806 to 3,617 s each on 4 vCPUs (AMD EPYC, Intel Xeon).", "relaxation of the sheet on the film with PET-MAD and D3, 16 runs (168 atoms): 382 to 946 s each on 4 vCPUs (AMD EPYC, Intel Xeon).", "r²SCAN+rVV10 relaxation of the stack in our DFT code, 16 runs (168 atoms): 64 to 128 s each on 16 vCPUs (AMD EPYC, Intel Xeon)."]}